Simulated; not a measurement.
{"material": "amorphous SiO₂/largely crystalline HfO₂ with an oxide layer of 50% Ac and 50% Zr", "family": "dipole layers between amorphous silica and largely crystalline hafnia", "design": {"dopant": "Zr", "codopant": "Ac", "share": 50}, "added_cations_1e14_per_cm2": {"Ac": 3.63, "Zr": 3.63}, "method": "Learned potentials made this structure. NEP89 quenched the two films, and PET-MAD relaxed them, and then, with every mass set to 25 u, melted the middle of the stack at 5000 K, held it at 3200 K for 4.5 ps, cooled it to 1400 K in 9 ps and then to 100 K, and relaxed it. r²SCAN at 500 eV (PAW, Γ point, dipole correction) then relaxed it for up to 12 steps, towards 0.12 eV/Å. Atoms tagged 0 stayed where the potentials put them, and those tagged 2 moved as one body. The undoped stacks' and crystalline oxides' values were calculated beforehand in the DFT code, with the same PAW files. A threshold shift is the vacuum step of a blank, which is the same stack with a layer of HfO₂, less this stack's.", "check_against_measurements": "This method missed its check: for six elements, differences between mean shifts were 0.32 V off, where 0.25 was allowed and predicting no change gives 0.44. That supports a large change's direction, and not its size. The other quantities are unchecked. No measured shift was compared for Ac. No measured shift was compared for Zr.", "limits": "There is no silicon channel, gate metal or fixed charge, and the layer was put at the interface by hand. The potentials have no explicit long-range electrostatics. PET-MAD's energies favour large dipoles more than r²SCAN's do, so it probably exaggerates differences between layers. The slab's free faces can set its gap. The melt's height is fixed by an assumed volume for each oxide, which the added thickness mostly repeats.", "note": "This is one small glass. Its step scatters from glass to glass by 0.6 to 1.2 V, depending on the layer, so only the mean of many is a prediction. A state's shares are as the DFT code divides it among the atoms, and another division would give other shares.", "zero_of_the_shifts": "The blank only adds HfO₂ to HfO₂, which should shift nothing, yet its vacuum step lies 0.26 ± 0.05 V from that of the stack with no layer, for an unknown cause. So the zero of these shifts is unsure by about that much, and those from the blank were mostly more negative than the measured ones.", "threshold_shift_of_all_cells_V": {"mean": -0.488, "standard_error": 0.071, "cells": 126, "mean_from_the_stack_with_no_layer": -0.225}, "r2SCAN": {"vacuum_step_hafnia_less_silica_eV": -1.572, "slab_gap_eV": 3.794, "highest_filled_state_shares": {"O": 0.94, "Si": 0.03, "Hf": 0.01, "Ac": 0.02, "Zr": 0.01}, "lowest_empty_state_shares": {"O": 0.45, "Si": 0.0, "Hf": 0.49, "Ac": 0.01, "Zr": 0.05}, "threshold_shift_V": 0.482, "largest_force_left_eV_per_angstrom": 0.09, "dopants": {"Ac": {"effective_coordination_number": 5.49, "oxygen_bond_angstrom": 2.509, "share_of_its_oxygens_on_Si": 0.5, "share_of_its_oxygens_on_Hf": 0.44}, "Zr": {"effective_coordination_number": 4.83, "oxygen_bond_angstrom": 2.058, "share_of_its_oxygens_on_Si": 0.3, "share_of_its_oxygens_on_Hf": 0.6}}, "Si_O_Si_bridges": 41, "oxygens_on_one_Si": 14, "O_O_bonds": 0}, "structure_from_the_learned_potentials": {"cell_angstrom": [10.5, 10.5, 30.0], "elements": "O O O Si O O Si Si O O O O O O Si O O Si Si O O O Si O O Si Si Si Si O O O Si Si O O O O O O O O O Si O Si O O O O O O Si Si Si O Si O Si O Si O O Si O Si Si O O O O O O O Hf Hf O O O Hf O O O Hf O Hf Hf O O O O Hf O Hf O O Hf O Hf O Hf O O Hf O Hf O O O O O O Hf O O O O Hf Hf Hf O O O O O Hf O Hf O O O Hf Hf Hf O O Hf O Hf O O O O O O O Ac O Zr Ac O O O Ac Zr Zr Ac O Zr O O O O O O O", "tags": "0101010001001100011110011111000000101000011100110011001110000000111100112121111221111222211111112111122221221222211122112221111212112112212211211111111111111111111111", "positions_angstrom": [[1.491, 1.993, 8.997], [2.606, 4.766, 10.106], [9.067, 2.102, 5.492], [6.698, 1.21, 17.018], [9.126, 8.83, 7.649], [7.672, 7.174, 10.144], [10.117, 4.784, 8.373], [3.852, 3.66, 6.66], [1.049, 8.034, 7.716], [5.312, 8.544, 10.217], [8.272, 7.332, 5.649], [5.706, 0.946, 8.218], [7.272, 1.936, 10.169], [0.247, 10.196, 9.082], [5.2, 6.271, 7.275], [8.322, 10.027, 5.454], [3.523, 3.583, 8.221], [0.55, 1.022, 9.95], [3.639, 6.046, 10.093], [3.445, 9.368, 15.226], [7.388, 9.036, 11.928], [2.605, 4.09, 5.748], [10.39, 8.672, 8.652], [3.561, 2.447, 10.676], [7.034, 2.13, 15.751], [8.486, 2.154, 11.262], [6.9, 8.602, 10.416], [9.19, 6.592, 10.485], [1.323, 4.971, 6.123], [8.034, 4.657, 5.845], [4.728, 7.453, 6.269], [4.507, 6.543, 8.722], [7.152, 0.854, 8.97], [3.943, 8.838, 6.565], [3.191, 9.924, 10.721], [4.949, 4.838, 6.571], [9.772, 5.135, 9.929], [9.481, 3.463, 7.669], [6.614, 1.457, 5.773], [8.233, 0.871, 7.75], [0.058, 4.29, 5.383], [7.401, 9.868, 9.561], [3.428, 6.032, 13.722], [3.741, 8.737, 9.768], [1.112, 4.947, 7.751], [1.286, 8.006, 6.103], [9.804, 1.995, 10.348], [4.662, 5.935, 11.385], [4.82, 10.1, 6.138], [6.773, 6.34, 7.536], [5.984, 4.987, 13.34], [10.166, 7.803, 9.999], [9.26, 3.594, 6.052], [5.319, 1.043, 6.628], [2.72, 3.144, 9.529], [0.549, 3.657, 16.662], [4.886, 6.179, 13.018], [9.29, 6.03, 7.734], [9.034, 8.709, 6.024], [0.013, 8.662, 5.375], [8.076, 6.075, 6.652], [2.578, 8.879, 5.715], [1.52, 6.485, 5.626], [8.101, 0.973, 6.128], [5.867, 0.738, 12.52], [2.307, 10.243, 12.079], [7.192, 10.45, 12.764], [1.79, 8.914, 12.918], [3.565, 8.89, 8.144], [4.25, 2.17, 6.232], [0.966, 0.448, 11.424], [8.497, 0.913, 12.389], [6.946, 5.313, 23.918], [7.572, 4.099, 20.895], [4.234, 5.55, 24.018], [3.731, 5.136, 20.424], [8.319, 0.873, 17.545], [8.63, 3.437, 18.866], [8.98, 4.458, 14.767], [4.35, 1.647, 24.058], [8.258, 0.198, 24.06], [2.935, 1.048, 20.8], [5.128, 3.472, 20.366], [8.651, 8.169, 20.125], [5.472, 7.564, 13.681], [7.015, 7.24, 23.232], [1.452, 3.506, 22.449], [5.312, 7.263, 24.451], [0.032, 3.43, 24.038], [10.215, 10.405, 15.491], [8.368, 8.429, 16.525], [4.629, 6.202, 17.625], [10.413, 7.186, 20.733], [1.949, 0.515, 19.1], [8.32, 1.288, 21.528], [6.091, 4.908, 17.195], [9.608, 9.02, 23.854], [2.214, 3.807, 20.598], [4.578, 1.622, 19.801], [8.271, 6.287, 19.112], [8.935, 1.495, 19.567], [8.074, 7.998, 24.625], [8.361, 6.123, 22.087], [9.224, 5.05, 23.612], [5.741, 1.897, 22.625], [1.545, 3.651, 18.356], [2.764, 2.057, 22.976], [4.944, 5.337, 22.203], [1.305, 9.589, 20.406], [2.38, 4.963, 23.455], [3.028, 10.439, 24.217], [8.533, 8.954, 22.143], [6.436, 3.819, 22.47], [3.134, 4.982, 18.403], [3.481, 9.219, 21.871], [4.092, 10.313, 18.847], [10.307, 6.71, 24.098], [4.223, 8.877, 23.688], [4.911, 8.974, 20.33], [3.97, 9.168, 17.084], [4.681, 3.597, 24.533], [5.542, 10.458, 24.178], [8.069, 3.237, 23.516], [7.521, 9.899, 14.255], [5.407, 5.828, 19.485], [6.64, 4.164, 18.959], [10.36, 7.859, 18.201], [9.435, 1.742, 23.395], [5.829, 0.284, 20.674], [0.256, 0.292, 24.005], [1.795, 9.532, 17.757], [6.725, 8.272, 15.184], [6.878, 0.057, 22.552], [9.345, 5.178, 20.294], [9.19, 9.952, 19.358], [2.927, 7.29, 23.914], [1.737, 0.161, 22.484], [2.479, 6.633, 20.954], [1.344, 6.768, 22.706], [5.848, 8.711, 22.285], [0.374, 1.764, 21.898], [0.059, 4.962, 22.015], [0.886, 8.736, 22.821], [5.552, 7.811, 16.756], [0.349, 5.154, 18.951], [3.742, 7.847, 18.939], [9.675, 6.003, 16.659], [6.18, 2.105, 18.367], [2.584, 7.67, 14.638], [9.881, 8.713, 13.524], [8.048, 6.953, 14.48], [6.713, 8.326, 19.889], [2.853, 7.453, 10.274], [9.377, 2.209, 15.442], [8.025, 5.208, 13.281], [1.487, 7.864, 19.448], [4.445, 2.478, 12.75], [9.242, 6.459, 12.102], [9.727, 9.591, 17.235], [2.969, 0.822, 13.041], [3.093, 7.129, 16.529], [8.286, 3.51, 12.092], [5.778, 10.412, 16.738], [3.011, 2.153, 18.394], [0.604, 7.353, 15.019], [0.343, 1.775, 18.953]]}, "structure_after_r2SCAN": {"cell_angstrom": [10.5, 10.5, 30.0], "elements": "O O O Si O O Si Si O O O O O O Si O O Si Si O O O Si O O Si Si Si Si O O O Si Si O O O O O O O O O Si O Si O O O O O O Si Si Si O Si O Si O Si O O Si O Si Si O O O O O O O Hf Hf O O O Hf O O O Hf O Hf Hf O O O O Hf O Hf O O Hf O Hf O Hf O O Hf O Hf O O O O O O Hf O O O O Hf Hf Hf O O O O O Hf O Hf O O O Hf Hf Hf O O Hf O Hf O O O O O O O Ac O Zr Ac O O O Ac Zr Zr Ac O Zr O O O O O O O", "tags": "0101010001001100011110011111000000101000011100110011001110000000111100112121111221111222211111112111122221221222211122112221111212112112212211211111111111111111111111", "positions_angstrom": [[1.491, 1.993, 8.997], [2.556, 4.768, 10.065], [9.067, 2.102, 5.492], [6.697, 0.812, 16.618], [9.126, 8.83, 7.649], [7.646, 7.129, 10.003], [10.117, 4.784, 8.373], [3.852, 3.66, 6.66], [1.049, 8.034, 7.716], [5.308, 8.529, 10.172], [8.272, 7.332, 5.649], [5.706, 0.946, 8.218], [7.25, 1.938, 10.151], [0.276, 10.175, 9.087], [5.2, 6.271, 7.275], [8.322, 10.027, 5.454], [3.523, 3.583, 8.221], [0.572, 1.01, 9.943], [3.619, 6.013, 10.049], [3.368, 9.072, 14.985], [7.402, 8.902, 11.841], [2.605, 4.09, 5.748], [10.39, 8.672, 8.652], [3.521, 2.471, 10.723], [6.908, 1.785, 15.369], [8.482, 2.066, 11.22], [6.892, 8.552, 10.326], [9.137, 6.549, 10.409], [1.323, 4.971, 6.123], [8.034, 4.657, 5.845], [4.728, 7.453, 6.269], [4.507, 6.543, 8.722], [7.152, 0.854, 8.97], [3.943, 8.838, 6.565], [3.18, 9.92, 10.677], [4.949, 4.838, 6.571], [9.765, 5.098, 9.915], [9.481, 3.463, 7.669], [6.614, 1.457, 5.773], [8.233, 0.871, 7.75], [0.058, 4.29, 5.383], [7.407, 9.861, 9.54], [3.363, 5.786, 13.46], [3.735, 8.717, 9.76], [1.112, 4.947, 7.751], [1.286, 8.006, 6.103], [9.789, 1.941, 10.298], [4.728, 5.859, 11.243], [4.82, 10.1, 6.138], [6.773, 6.34, 7.536], [5.905, 4.803, 13.233], [10.129, 7.786, 9.994], [9.26, 3.594, 6.052], [5.319, 1.043, 6.628], [2.719, 3.141, 9.541], [0.581, 3.281, 16.243], [4.858, 6.027, 12.877], [9.29, 6.03, 7.734], [9.034, 8.709, 6.024], [0.013, 8.662, 5.375], [8.076, 6.075, 6.652], [2.578, 8.879, 5.715], [1.52, 6.485, 5.626], [8.101, 0.973, 6.128], [5.849, 0.571, 12.388], [2.306, 10.196, 12.048], [7.174, 10.313, 12.675], [1.773, 8.79, 12.74], [3.565, 8.89, 8.144], [4.25, 2.17, 6.232], [0.973, 0.461, 11.425], [8.49, 0.788, 12.304], [6.897, 4.802, 23.535], [7.543, 3.576, 20.512], [4.185, 5.04, 23.635], [3.675, 4.653, 20.038], [8.302, 0.544, 17.16], [8.576, 3.05, 18.428], [8.809, 4.229, 14.674], [4.301, 1.137, 23.675], [8.209, -0.312, 23.677], [2.916, 0.581, 20.437], [5.093, 3.014, 19.987], [8.656, 7.759, 19.684], [5.432, 7.393, 13.547], [6.966, 6.73, 22.849], [1.403, 2.996, 22.066], [5.263, 6.752, 24.068], [-0.018, 2.92, 23.654], [10.23, 10.116, 15.22], [8.326, 8.182, 16.378], [4.568, 5.762, 17.26], [10.361, 6.71, 20.416], [1.896, 0.11, 18.771], [8.261, 0.812, 21.177], [5.961, 4.428, 16.808], [9.559, 8.51, 23.47], [2.182, 3.323, 20.233], [4.552, 1.164, 19.428], [8.233, 5.846, 18.731], [8.879, 1.126, 19.219], [8.025, 7.488, 24.242], [8.312, 5.612, 21.704], [9.175, 4.539, 23.229], [5.692, 1.386, 22.242], [1.486, 3.214, 17.95], [2.715, 1.546, 22.593], [4.895, 4.827, 21.82], [1.238, 9.17, 20.082], [2.331, 4.452, 23.072], [2.98, 9.929, 23.834], [8.484, 8.443, 21.76], [6.387, 3.308, 22.087], [3.08, 4.535, 18.027], [3.44, 8.731, 21.492], [4.06, 9.859, 18.488], [10.258, 6.199, 23.715], [4.174, 8.366, 23.304], [4.895, 8.495, 19.957], [3.858, 8.713, 16.792], [4.632, 3.087, 24.149], [5.493, 9.947, 23.795], [8.02, 2.727, 23.133], [7.566, 9.744, 14.135], [5.357, 5.379, 19.108], [6.584, 3.718, 18.553], [10.247, 7.537, 18.021], [9.386, 1.231, 23.012], [5.779, -0.192, 20.303], [0.207, -0.218, 23.622], [1.705, 9.104, 17.457], [6.678, 8.15, 15.095], [6.829, -0.453, 22.169], [9.288, 4.729, 19.921], [9.114, 9.631, 19.037], [2.878, 6.78, 23.53], [1.688, -0.35, 22.101], [2.426, 6.139, 20.601], [1.294, 6.257, 22.323], [5.799, 8.201, 21.902], [0.322, 1.262, 21.502], [0.001, 4.435, 21.624], [0.836, 8.226, 22.438], [5.499, 7.418, 16.551], [0.318, 4.716, 18.602], [3.639, 7.384, 18.643], [9.636, 5.697, 16.4], [6.124, 1.648, 17.98], [2.478, 7.418, 14.326], [9.832, 8.544, 13.264], [7.984, 6.786, 14.361], [6.709, 7.902, 19.504], [2.854, 7.428, 10.272], [9.318, 1.906, 14.991], [7.931, 5.096, 13.21], [1.444, 7.434, 19.153], [4.488, 2.371, 12.826], [9.133, 6.359, 12.008], [9.756, 9.313, 16.95], [2.94, 0.713, 13.088], [3.037, 6.782, 16.207], [8.322, 3.384, 12.089], [5.858, 9.941, 16.341], [2.967, 1.695, 18.035], [0.545, 7.115, 14.763], [0.29, 1.371, 18.575]]}, "run_times": ["melt and quench of 2 cells with the learned potential PET-MAD, 64 runs (166 atoms): 3,029 to 5,940 s each on 4 vCPUs (AMD EPYC, Intel Xeon).", "r²SCAN relaxation, 128 runs (166 atoms): 300 to 3,095 s each on 16 vCPUs (AMD EPYC, Intel Xeon).", "HSE06 single point, 4 runs (166 atoms): 790 to 1,558 s each on 16 vCPUs (AMD EPYC, Intel Xeon)."]}